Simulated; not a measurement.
{"material": "A free film of tetragonal (P4₂/nmc) HfO2 with (100) faces, 8 layers of cations thick, in a 1×2 cell, at its crystal's own lattice, bare", "series": ["A free film of tetragonal (P4₂/nmc) HfO2 with (100) faces, 8 layers of cations thick, at its crystal's own lattice, bare. What changes is the cell, in which a larger one allows more reconstructions.", "A free film of a compound in the phase tetragonal (P4₂/nmc) with (100) faces, 8 layers of cations thick, in a 1×2 cell, at its crystal's own lattice, bare. What changes is the compound."], "method": "Plane-wave PAW DFT in VASP 6.6.1, with static nuclei and a 600 eV cutoff, on a neutral periodic film of Hf32O64 with 14 Å of vacuum and a dipole correction. It was cut from the crystal's r²SCAN+rVV10 structure (indexed on a cell of 3.565, 3.565 and 5.157 Å at 90.0°, 90.0° and 90.0°), with a face of 5.157 × 14.261 Å at 90.0°. Energies are on a 2×1 k-mesh that is shifted off Γ. Levels are on a 2×1 one with Γ, which can miss a band's edge, and so are HSE06's energies, as differences from r²SCAN+rVV10's. One-shot HSE06 is HSE06's energy and levels on r²SCAN+rVV10's orbitals, without self-consistency. There is no vibrational energy, substrate or electrode. The learned potential PET-MAD, with an electrostatic term of ours, relaxed 343 arrangements of a face on 1 cut between the layers of cations, with the inside held, and then 53 whole films. It also relaxed 2 starts made from the forms that like films take at another thickness or strain, in a smaller cell or in a like compound. With steps from PET-MAD, r²SCAN+rVV10 relaxed 4 structures, and this is the lowest that keeps the phase. The others ended -0.58, -2.58 and -2.58 eV from it. One that only DFT keeps may have little or no barrier against leaving its phase. No larger cell was searched, and no other phase unless this film or a like one fell into it. Every atom was free, with no symmetry. The other functionals' values are single points on that structure and on its crystal's. By our own marks, a film keeps its phase if at most a twentieth of its middle layers' bonds break, as few are new, and as vectors they lie within 0.3 Å of the crystal's on average, and keep 40% of the differences between their lengths. A bond that moves by over 1.2 Å counts as broken.", "known_errors": ["r²SCAN+rVV10's bare surface energies, as means over Wulff shapes, against 17 measured on oxides, nearly all by calorimetry on powders: 28% off on average (our mark is 25%), and 7 are too large in size; the changes between them are 79% off (mark 50%), and 37 of 49 go the right way. This missed our marks. The measurements disagree too: monoclinic ZrO2 has 3.45 J/m² by its heat of solution (Radha et al., 2009), and 1.93 by that of adsorbing water (Drazin and Castro, 2015).", "r²SCAN+rVV10's shifts of the outer atoms, against 18 from diffraction on TiO2, Al2O3, MgO and ZnO: 64% off on average (our mark is 40%), and 12 are too large in size; 16 of 18 have the right sign. This missed our marks.", "The crystals' ionisation energies in HSE06, one-shot or self-consistent, against 9 from photoemission on oxides and GaN: 7% off on average (our mark is 10%), and 3 are too large in size; the changes between them are 71% off (mark 50%), and 24 of 27 go the right way. This missed our marks.", "A search with twice the effort, from another seed, found a lower form, by over 0.02 J/m², in 0 of 40 bare films that keep their phase. The largest gain was 0.00 J/m², or 0% of their mean surface energy.", "The records give the forms so found, but a film with no such start may have missed as much.", "In PBEsol, Quantum ESPRESSO's energies for each area differ from VASP's by 1.1% on average, in 82 of our bare films.", "On average over the 348 of our bare HfO2 films that had both, one-shot HSE06 differs from self-consistent HSE06 by 0.3% in the energy for each area, +0.05 eV (+0.6%) in the ionisation energy and +0.13 eV (+2.5%) in the gap.", "Another code, our DFT code, with its own PAW files, puts the polar, antipolar and tetragonal crystals' r²SCAN+rVV10 energies over the monoclinic's within 2.1 meV per cation of VASP's, and within 3.5%."], "doubts": ["Some of these results are doubtful; see the notes after them."], "thickness_at_the_crystal's_density_nm": 1.43, "r²SCAN+rVV10_phase": "Of the 192 bonds that its middle has as cut, it has broken 5, and it has made 0 new. As vectors they lie 0.25 Å from the crystal's, and have 84% of the differences between their lengths. The coordination there is 6.8. So it keeps its phase. It is only metastable, as another film that was found lies 2.58 eV a cell (80 meV per cation) lower in r²SCAN+rVV10, at the same lattice. Of the 192 bonds that that one's middle has as cut, it has broken 24, and it has made 0 new. As vectors they lie 0.41 Å from the crystal's, and have 126% of the differences between their lengths. The coordination there is 6.4. So it has left its phase, as it was cut. Of the compound's crystals that we calculated, each turned and strained to fit, the nearest to its middle is tetragonal (P4₂/nmc), with the atoms a root-mean-square 0.22 Å off, and the next is cubic P-43m (the rhombohedral R3m phase before any strain), at 0.30 Å. That is no close fit.", "energies": {"about": "The film's energy over that of its crystal, for the area of its two faces, so it's their mean.", "surface_energy_J_per_m2": {"r²SCAN+rVV10": 1.923, "r²SCAN": 1.655, "PBEsol": 1.543, "LDA": 1.813, "one-shot HSE06": 1.522, "spread_as_percent_of_the_main_value": 21}, "the_compound's_usual_phase": "monoclinic (P2₁/c)", "the_film's_energy_over_that_phase's_crystal_meV_per_cation": {"r²SCAN+rVV10": 679.4, "r²SCAN": 622.2, "PBEsol": 577.4, "LDA": 634.7, "one-shot HSE06": 592.2}, "its_own_crystal's_part_of_that_meV_per_cation": {"r²SCAN+rVV10": 127.8, "r²SCAN": 147.5, "PBEsol": 134.8, "LDA": 114.6, "one-shot HSE06": 155.5}}, "r²SCAN+rVV10_stress": {"about": "The film's stress beyond its crystal's, as the mean of its two faces. It's positive where a face would shrink, and x is along the cell's first axis.", "surface_stress_N_per_m": {"xx": 0.07, "yy": 9.16, "xy": -0.03}}, "levels_eV": {"the_top's_vacuum_over_the_bottom's": {"r²SCAN+rVV10": 0.47, "r²SCAN": 0.47, "PBEsol": 0.44, "LDA": 0.44}, "about_the_edges": "Against the vacuum beside each face. The film's own edges are its last filled and first empty levels, wherever in the film they lie. The crystal's edges are those of the bulk, placed by the mean potential at the middle layers' cations, so they leave out surface states and confinement.", "the_film's_own_edges": {"r²SCAN+rVV10": {"top": {"ionisation_energy": 6.18, "electron_affinity": 2.44}, "bottom": {"ionisation_energy": 5.71, "electron_affinity": 1.97}, "gap": 3.75}, "one-shot HSE06": {"top": {"ionisation_energy": 6.94, "electron_affinity": 2.0}, "bottom": {"ionisation_energy": 6.47, "electron_affinity": 1.53}, "gap": 4.94}}, "the_crystal's_edges": {"r²SCAN+rVV10": {"top": {"ionisation_energy": 7.27, "electron_affinity": 2.09}, "bottom": {"ionisation_energy": 6.8, "electron_affinity": 1.62}, "gap": 5.17}, "one-shot HSE06": {"top": {"ionisation_energy": 7.97, "electron_affinity": 1.63}, "bottom": {"ionisation_energy": 7.5, "electron_affinity": 1.16}, "gap": 6.34}}}, "r²SCAN+rVV10_structure": {"about": "Coordinations are Hoppe's effective ones, with their weighted bond lengths. An anion's charge is Bader's, with its hydrogens'. A face's anions are those down to 1.2 Å under its outer layer of cations.", "space_group_within_0.05_A": "P1", "its_cut_leaves_two_like_faces": true, "the_crystal": {"coordination": 6.8, "bond_A": 2.143, "bader_charge_e": 2.67, "anions": ["16 O on 4 cations at 2.21 Å, -1.34 e"]}, "layers_of_cations_from_the_top": {"coordination": [5.7, 6.3, 7.1, 6.7, 6.9, 6.5, 6.5, 5.6], "bond_A": [2.123, 2.123, 2.163, 2.142, 2.15, 2.132, 2.131, 2.112], "bader_charge_e": [2.61, 2.64, 2.68, 2.67, 2.68, 2.66, 2.64, 2.6]}, "spacings_between_them_A": [1.494, 1.966, 1.69, 1.899, 1.631, 2.114, 1.368], "their_changes_from_the_crystal's_percent": [-16.2, 10.3, -5.2, 6.5, -8.5, 18.6, -23.3], "each_face's_anions_and_any_foreign_ones_inside": {"top": ["2 O on 2 cations at 2.05 Å, -1.27 e", "6 O on 3 cations at 2.15 Å, -1.31 e"], "bottom": ["1 O on 2 cations at 2.04 Å, -1.26 e", "7 O on 3 cations at 2.15 Å, -1.31 e"]}, "cell_A": [[5.157, 0.0, 0.0], [0.0, 14.261, 0.0], [0.0, 0.0, 27.7]], "fractional_positions": {"O": "0.9023 0.2523 0.7466; 0.9029 0.7528 0.7465; 0.3133 0.5069 0.7342; 0.3128 0.0058 0.7337; 0.8458 0.9989 0.7254; 0.8467 0.4987 0.7254; 0.3443 0.7488 0.7208; 0.3433 0.2488 0.7205; 0.8100 0.6409 0.6658; 0.8115 0.1408 0.6656; 0.8144 0.3592 0.6645; 0.8144 0.8599 0.6643; 0.3155 0.3871 0.6607; 0.3160 0.8869 0.6605; 0.3087 0.6156 0.6583; 0.3105 0.1154 0.6580; 0.7067 0.5012 0.6039; 0.7130 0.0027 0.6036; 0.2274 0.7523 0.6025; 0.2285 0.2531 0.6024; 0.7358 0.7487 0.5918; 0.7373 0.2475 0.5918; 0.1910 0.5001 0.5877; 0.1988 0.9985 0.5874; 0.3101 0.1311 0.5371; 0.2953 0.6306 0.5344; 0.7966 0.8850 0.5334; 0.8008 0.3818 0.5333; 0.7937 0.6162 0.5331; 0.2999 0.3720 0.5324; 0.2934 0.8695 0.5313; 0.8054 0.1158 0.5307; 0.2092 0.0035 0.4722; 0.7068 0.7568 0.4702; 0.1979 0.2475 0.4689; 0.6950 0.4938 0.4687; 0.2004 0.5037 0.4681; 0.7081 0.2534 0.4679; 0.7128 0.9960 0.4663; 0.2024 0.7452 0.4650; 0.3016 0.8788 0.4116; 0.3009 0.3731 0.4110; 0.7638 0.6272 0.4097; 0.2888 0.1241 0.4058; 0.7838 0.1266 0.4012; 0.7933 0.8655 0.3992; 0.7926 0.3808 0.3991; 0.2741 0.6234 0.3987; 0.1810 0.7598 0.3427; 0.1730 0.4899 0.3409; 0.6414 0.9987 0.3384; 0.6395 0.2506 0.3378; 0.1294 0.2518 0.3373; 0.1285 0.9975 0.3365; 0.6749 0.5164 0.3362; 0.6789 0.7334 0.3353; 0.1433 0.6265 0.2803; 0.6428 0.8713 0.2736; 0.6408 0.3800 0.2735; 0.6427 0.1235 0.2718; 0.1727 0.1251 0.2712; 0.1741 0.8729 0.2686; 0.1716 0.3739 0.2682; 0.5844 0.6242 0.2534", "Hf": "0.0766 0.6315 0.7207; 0.0700 0.3700 0.7207; 0.0708 0.8712 0.7206; 0.0765 0.1312 0.7202; 0.5604 0.5016 0.6766; 0.5622 0.0022 0.6760; 0.5167 0.7517 0.6571; 0.5177 0.2505 0.6568; 0.0113 0.6246 0.5969; 0.0100 0.3763 0.5956; 0.0083 0.8774 0.5953; 0.0142 0.1238 0.5947; 0.5069 0.4994 0.5376; 0.5082 0.0006 0.5365; 0.5039 0.7514 0.5324; 0.5076 0.2522 0.5319; 0.9919 0.6238 0.4700; 0.9984 0.8757 0.4653; 0.9944 0.3776 0.4647; 0.9956 0.1234 0.4642; 0.4876 0.0020 0.4084; 0.4831 0.2481 0.4079; 0.4877 0.4976 0.4065; 0.4869 0.7525 0.4058; 0.9813 0.6247 0.3455; 0.8997 0.1246 0.3263; 0.9140 0.8711 0.3259; 0.9125 0.3780 0.3256; 0.3919 0.9971 0.2826; 0.3879 0.2518 0.2823; 0.4153 0.7428 0.2805; 0.4155 0.5070 0.2804"}}, "notes_on_the_results": {"doubts": ["Any faces with which it leaves its phase are passed over, so its faces needn't be those that it has at other thicknesses.", "No barrier towards the lower film was calculated, so this one may only rest on a shoulder on the way there."]}, "run_times": ["a crystal's r²SCAN+rVV10 relaxation in VASP, with steps from PET-MAD, 6 runs (12 atoms): 264 to 519 s each on 8 vCPUs (AMD EPYC).", "a search of the faces with the learned potential PET-MAD, 4 runs (48 to 96 atoms): 226 to 973 s each on 16 vCPUs (AMD EPYC, Intel Xeon).", "a film's r²SCAN+rVV10 relaxation in VASP, with steps from PET-MAD, 7 runs (48 atoms): 690 to 2,227 s each on 16 vCPUs (AMD EPYC, Intel Xeon).", "a film's r²SCAN+rVV10 relaxation in VASP, with steps from PET-MAD, 6 runs (96 atoms): 591 to 2,335 s each on 32 vCPUs (AMD EPYC, Intel Xeon).", "relaxations with the learned potential PET-MAD, 3 runs (48 to 96 atoms): 96 to 272 s each on 8 vCPUs (AMD EPYC, Intel Xeon).", "a film's single points in VASP, in r²SCAN+rVV10, r²SCAN, PBEsol and the LDA, with Bader's charges by critic2 (96 atoms): 1,752 s on 32 vCPUs (AMD EPYC).", "a film's one-shot HSE06 single point in VASP, after one in r²SCAN+rVV10 (96 atoms): 1,026 s on 32 vCPUs (AMD EPYC).", "a crystal's single points in VASP, in r²SCAN+rVV10, r²SCAN, PBEsol and the LDA, with Bader's charges by critic2, 2 runs (12 to 24 atoms): 176 to 262 s each on 16 vCPUs (AMD EPYC, Intel Xeon).", "a crystal's one-shot HSE06 single point in VASP, after one in r²SCAN+rVV10 (24 atoms): 254 s on 16 vCPUs (AMD EPYC).", "a crystal's single points in VASP, in r²SCAN+rVV10, r²SCAN, PBEsol and the LDA, with Bader's charges by critic2 (12 atoms): 288 s on 8 vCPUs (AMD EPYC).", "a crystal's one-shot HSE06 single point in VASP, after one in r²SCAN+rVV10, 2 runs (12 atoms): 135 to 157 s each on 8 vCPUs (AMD EPYC).", "a crystal's r²SCAN+rVV10 relaxation in VASP, with steps from PET-MAD, 3 runs (12 to 24 atoms): 415 to 482 s each on 16 vCPUs (AMD EPYC)."]}